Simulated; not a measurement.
{"material": "amorphous Lu₀.₈Sc₀.₂O₁.₅ on GaN", "family": "amorphous insulators on GaN and silicon carbide", "design": {"channel": "GaN", "host": "Lu", "guest": "Sc", "share": 0.2, "nitrogen": 0}, "what": "band alignment of amorphous Lu₀.₈Sc₀.₂O₁.₅ on GaN(0001)", "method": "The line-up is the mean of 10 stacks in r²SCAN, and the insulator's edges are the median of 6 vibrating cells in dielectric-dependent PBE0. All were quenched with the learned potential PET-MAD. The channel's edges are HSE06's, with spin–orbit coupling. The code is our DFT code, but for the channel's lattice and spin–orbit shift and the permittivity, which are VASP's. The interfaces are abrupt, with no interlayer. A stack has a gap if r²SCAN gives it over 0.3 eV at its one k-point. The others are averaged in, and the barriers are unsound if they are the majority. The optical permittivity is from r²SCAN in VASP.", "check_against_measurements": {"summary": "Barriers for holes were compared with 18 photoemission values from three groups, mostly of simple oxides on GaN. A change of insulator within one group's values was 0.63 eV off, against 1.03 eV for predicting no change, but among the metal oxides alone it was hardly better than predicting no change. Barriers for electrons failed the same check (1.6 eV off, no better than no change), and oxynitrides, the interface's own dipole and the other properties are unchecked.", "properties": {"barrier for holes": {"bar": "missed, with an error in a change of 0.63 eV, where 0.5 was allowed and predicting no change gives 1.03", "least_change_taken_as_resolved": "0.65 eV"}}, "failed": {"barrier for electrons": "an error in a change of 1.63 eV, against a bar of 0.50 and 1.60 for predicting no change"}}, "known_limit": "Against 12 measured cases on GaN and SiC, ten of this method's conduction edges were within about 0.8 eV, as often high as low. MgO's was about 3 eV too low, and that of an oxide of Al and Ti 1.5 eV too high. So a change in the barrier for electrons between insulators was no better than predicting none.", "caveats": ["By our own rule, a cell is partly crystallised if its cations' strongest Bragg peak is over half a perfect crystal's. Glassy ones have 0.15 to 0.4 of it, and some lie between.", "The hybrid's gaps of these glasses can miss those of real films by about 2 eV either way. Silica's is 9.9 eV against a measured 8.9 (Afanas'ev and Stesmans, 2000), and MgO's barriers on GaN are 2.3 eV for holes and 0.1 for electrons, against a measured 1.2 and 2.8 (Supardan and colleagues, 2019)."], "percent_of_stacks_with_a_gap": 100.0, "channel_gap_ev": 3.154, "values": {"electron_barrier_ev": 1.215, "hole_barrier_ev": 1.394, "insulator_gap_ev": 5.764, "density_g_cm3": 8.236, "optical_permittivity": 3.733}, "standard_errors_of_sampling": {"electron_barrier_ev": 0.083, "hole_barrier_ev": 0.07, "insulator_gap_ev": 0.053, "density_g_cm3": 0.07, "optical_permittivity": 0.03}, "partly_crystallised_but_counted_with_the_rest": {"stacks": "2 of 10", "cells_of_the_glass": "0 of 6"}, "definitions": "The barrier for holes is the channel's valence edge less the insulator's, and that for electrons is the insulator's conduction edge less the channel's. By our own rule, the glass's valence edge passes over one filled level for every 20 anions, which in oxides usually puts it 0.2 to 0.7 eV under the highest, and with nitrogen can put it further. Its conduction edge passes over up to as many empty levels that are spread over fewer than ten atoms.", "run_times": ["r²SCAN and HSE06 on the channel's crystal in our DFT code (4 atoms): 11 s on 16 vCPUs (Intel Xeon).", "melt, quench and vibrations of the glass with PET-MAD, 6 runs (100 atoms): 2,195 to 3,966 s each on 4 vCPUs (AMD EPYC).", "r²SCAN relaxation of the glass in our DFT code, 6 runs (100 atoms): 201 to 616 s each on 16 vCPUs (AMD EPYC, Intel Xeon).", "levels of the glass in our DFT code, once with HSE06 and twice with dielectric-dependent PBE0, 6 runs (100 atoms): 675 to 823 s each on 16 vCPUs (Intel Xeon).", "melt and quench of the insulator on the channel with PET-MAD, 10 runs (277 atoms): 797 to 1,746 s each on 16 vCPUs (AMD EPYC, Intel Xeon).", "r²SCAN relaxation of the stack in our DFT code, 10 runs (367 atoms): 353 to 829 s each on 16 vCPUs (AMD EPYC, Intel Xeon)."]}